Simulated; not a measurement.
{"material": "amorphous Sb₁₈Te₅₂Se₃₀", "nominal_atomic_percent": {"Sb": 18.0, "Se": 30.0, "Te": 52.0}, "how_its_cells_were_made": "A learned potential (a NEP) cooled 6 melts of about 100 atoms (starting temperature 1200 K) at 0.7 K/ps, under 0.3 GPa, and another, PET-MAD, annealed them. VASP, in r²SCAN+rVV10 without spin, then relaxed each glass's atoms and volume at 0 K. The melts were cooled under a load, which was chosen to bring six trial glasses near their measured densities. So fast a quench leaves more disorder than a real glass has, and the composition may really crystallise or unmix.", "cell": "Number 4 of 6. One cell's values scatter about the glass's.", "atoms_in_the_cell": {"Sb": 18, "Se": 30, "Te": 52}, "structure": {"method": "A learned potential's quench, last relaxed in r²SCAN+rVV10 by our DFT code.", "cubic_cell_side_angstrom": 15.073, "positions_angstrom": {"Sb": [[3.07, 9.65, 3.69], [10.93, 9.69, 7.01], [4.62, 3.5, 5.99], [2.17, 3.18, 8.65], [7.66, 13.11, 5.34], [3.99, 13.23, 2.25], [13.1, 12.93, 5.82], [8.47, 12.94, 8.7], [11.75, 6.41, 4.85], [0.11, 14.19, 9.57], [1.91, 14.54, 6.64], [8.02, 9.39, 4.04], [14.45, 1.16, 3.76], [12.52, 7.68, 12.65], [10.76, 11.11, 12.1], [5.37, 8.44, 0.52], [7.62, 8.65, 12.52], [0.59, 4.81, 11.59]], "Se": [[8.42, 10.49, 10.92], [1.12, 1.73, 5.75], [10.16, 5.72, 10.54], [3.03, 4.52, 10.74], [8.42, 14.35, 12.28], [1.47, 0.73, 2.23], [7.44, 10.63, 6.27], [10.23, 1.14, 3.84], [11.63, 7.17, 7.35], [3.98, 12.99, 14.7], [5.14, 4.57, 3.37], [6.36, 10.29, 14.08], [5.18, 6.55, 13.75], [6.53, 14.1, 7.45], [5.2, 10.96, 2.87], [12.77, 4.1, 5.85], [9.97, 13.45, 6.5], [13.16, 14.58, 7.82], [13.76, 14.58, 11.77], [10.71, 9.16, 13.85], [10.64, 9.15, 4.43], [5.66, 8.57, 10.59], [13.38, 10.5, 6.76], [1.05, 1.53, 10.26], [9.33, 5.59, 4.2], [7.75, 7.54, 1.27], [3.98, 12.57, 9.47], [4.13, 14.29, 5.28], [0.57, 12.97, 5.02], [4.27, 1.75, 8.2]], "Te": [[12.69, 1.93, 11.67], [14.64, 6.56, 9.58], [12.07, 10.92, 2.41], [14.96, 7.89, 4.78], [2.89, 4.91, 2.23], [1.49, 5.66, 5.39], [8.58, 5.28, 13.31], [14.73, 8.07, 2.03], [7.42, 3.41, 6.31], [10.73, 2.85, 7.85], [7.46, 5.05, 0.77], [6.16, 13.26, 11.05], [14.84, 9.09, 13.72], [13.23, 2.88, 9.19], [2.54, 10.83, 14.75], [13.04, 1.7, 0.9], [10.57, 2.86, 1.99], [7.59, 1.32, 4.1], [3.67, 7.88, 12.15], [6.85, 2.79, 9.27], [9.54, 3.17, 10.34], [11.11, 4.35, 13.85], [13.92, 11.68, 13.13], [3.11, 6.74, 7.5], [8.95, 1.78, 14.83], [7.53, 6.93, 5.42], [13.3, 12.79, 0.7], [2.27, 12.22, 11.35], [11.03, 14.56, 14.93], [9.54, 12.11, 2.35], [12.17, 9.29, 10.31], [1.3, 6.35, 13.84], [4.57, 0.44, 11.82], [14.96, 10.93, 10.32], [14.28, 4.02, 3.74], [1.37, 11.42, 2.18], [1.36, 8.59, 9.15], [4.77, 8.88, 6.75], [2.03, 2.38, 13.71], [9.96, 14.73, 10.26], [3.93, 2.97, 0.46], [6.4, 0.36, 14.74], [4.49, 1.49, 4.04], [6.26, 6.02, 9.76], [9.12, 12.52, 14.61], [2.83, 10.81, 6.23], [6.85, 14.15, 2.11], [8.68, 6.59, 8.55], [14.64, 4.38, 0.05], [0.54, 0.24, 14.98], [12.73, 6.28, 0.85], [6.24, 2.57, 12.18]]}}, "density": {"method": "The volume that VASP's r²SCAN+rVV10 gave after the learned potential's quench.", "known_error": "It was about 4% under the measured density in 32 chalcogenide glasses and films.", "g_per_cm3": 5.43}, "thermal_conductivity": {"method": "Calculated by the harmonic theory of Allen and Feldman, in r²SCAN+rVV10 without spin, by our plane-wave PAW DFT code. That relaxed the cell's atoms again at its volume, to 0.003 eV/Å, and found its force constants by perturbation theory, at 300 eV and Γ. They were interpolated to 4×4×4 wavevectors. The long-ranged forces of the Born charges are left out in this cell, where the filled and empty levels at that k-point, which may be a defect's, lie within 0.5 eV, and the levels there are smeared by 0.05 eV. A mode's diffusivity sums its couplings to the others by the heat flux, and we gave that sum's delta function a Gaussian's standard deviation of 0.28 meV, which is four spacings of the lower half of the modes. The modes have Bose–Einstein statistics, and the structure is frozen at every temperature. Anharmonicity, the long free paths of sound waves, any electrons' heat and a film's interfaces are left out.", "known_error": "It usually reads low, and it failed its check on changes. For about 35 chalcogenide glasses and films at room temperature, it gave a median of about 0.75 of the measured value, and 0.6 to 1.15 for eight in ten. Most bulk selenides read about 0.7, as did Ge₂Sb₂Te₅, the best-measured film, while one laboratory's films and two Te-rich glasses mostly read high. It followed the changes among bulk Ge–Ga–Se glasses, but among like tellurides it did worse than assuming none. Other temperatures are unchecked, and many such glasses soften or crystallise below 600 K.", "cautions": ["Some of these results are doubtful; see the notes after them."], "at_300_k_w_per_m_k": 0.146, "along_x_y_and_z_at_300_k_w_per_m_k": [0.156, 0.141, 0.14], "by_temperature_w_per_m_k": {"100 K": 0.137, "150 K": 0.142, "200 K": 0.144, "250 K": 0.145, "300 K": 0.146, "400 K": 0.146, "500 K": 0.146, "600 K": 0.146}, "notes_on_the_results": {"cautions": ["In this cell, some interpolated modes away from Γ are imaginary, and are left out."]}}, "run_times": ["r²SCAN+rVV10 relaxation, perturbation theory and Allen–Feldman sums in our DFT code (100 atoms): 3,174 s on 16 vCPUs (AMD EPYC)."]}